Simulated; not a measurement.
{"formula": "HfMoSn4", "space_group": "I4/mcm", "property": "Mössbauer parameters", "of": {"nucleus": "119Sn"}, "method": {"name": "r²SCAN", "program": "dft", "known_error": "In our tests its isomer shifts missed 27 measured ones by 0.12 mm/s on average, and its splittings were typically a quarter off, and too large for tin(II)."}, "notes": ["The parameters are for atoms at rest. Velocities are for the γ ray of 23.87 keV. The splitting has the sign of eQVzz, for the excited level's tabulated quadrupole moment Q of −132 mb (Stone, IAEA, INDC(NDS)-0833, 2021).", "The isomer shift is against CaSnO₃ or SnO₂, from the density at the nucleus by a straight line that is fitted to the measured shifts of 27 sites. How well it ranks similar crystals hasn't been tested.", "Spin–orbit coupling is left out, which can move the gradients at and beside Hf and Sn. In our tests it moved some heavy elements' by next to nothing, and Bi's in Bi₂Se₃ by over half.", "The remaining notes are on the crystal's structure and ground state.", "r²SCAN puts grey tin, the reference for Sn, about 0.1 eV per atom too far below white tin, the metal (against the real difference in Mehl et al., arXiv:2010.07168). So a metal's formation energy can be about 0.1 eV too high for each Sn atom, as our fit to measured intermetallics also finds, with a wide scatter. That changes its energy above the hull only where elemental Sn is a competing phase."], "structure": {"cell": {"a": 6.901, "c": 11.418}, "sites": [["Hf", "4c", 0, 0, 0], ["Mo", "4a", 0, 0, 0.25], ["Sn", "16l", 0.1525, 0.6525, 0.1381]], "relaxed_in": "r²SCAN", "starting_structure": "a calculated one from the Alexandria database"}, "values": {"sites": {"Sn": {"isomer_shift_mm_per_s": 2.0, "quadrupole_splitting_mm_per_s": 1.53, "Vzz_1e21_V_per_m2": -18.0, "asymmetry": 0.35, "Vzz_axis": "at right angles to c"}}}, "ground_state": {"method": "r²SCAN", "program": "dft", "energy_above_hull_meV_per_atom": 27, "magnetic_order": "none"}, "notes_on_the_results": {"notes": ["By Löwdin's projections, Sn's valence shell holds 1.41 s and 2.66 p electrons, of which the p orbital along the axis of Vzz holds 1.02 electrons, and the two across it 0.82 each on average. These counts move charge from anions to cations, so they compare only between sites with like neighbours, and to about 0.03 electron. In our tests such counts followed large changes of a gradient, but not always those of about 10%. In a few test crystals an s electron was worth about +3.6 mm/s of shift, and a p electron −0.4."]}, "run_times": {"this_property": ["r²SCAN single point with electric field gradients (12 atoms, 9×9×9 k-mesh): 13 s on 16 vCPUs (Intel Xeon).", "r²SCAN single point with electric field gradients (12 atoms, 7×7×7 k-mesh): 33 s on 4 vCPUs (Intel Xeon).", "r²SCAN single point (12 atoms, 7×7×7 k-mesh): 67 s on 4 vCPUs (Intel Xeon).", "Together these used 10 vCPU-minutes."]}}